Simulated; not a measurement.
{"formula": "CdZn4Se5", "space_group": "P3m1", "property": "effective masses", "method": {"name": "r²SCAN without spin–orbit coupling or phonons, as the bare bands' conductivity masses, averaged over each edge's carriers at 300 K", "program": "The DFT code and BoltzTraP2 26.3.1", "known_error": "In our tests against HSE06 with spin–orbit coupling, r²SCAN's mean masses were 8% off for the electrons of 12 semiconductors and 13% off for the holes of nine, which were mostly too light."}, "notes": ["A carrier's mass is the harmonic mean over directions.", "The distance to the next band is the least at one k-point, among the states within 0.1 eV of the edge.", "Spin–orbit coupling splits a degenerate valence top, and can make the holes' density-of-states mass lighter.", "Values are capped at 50 mₑ. A heavier mass is only rough, and the interpolation's noise can make it far too light.", "The remaining notes are on the crystal's structure and ground state.", "The gap in r²SCAN is typically 20 to 30% too narrow, by our tests."], "caution": "The crystal's structure or ground state is in some doubt; see the notes after the results.", "structure": {"cell": {"a": 4.056, "c": 33.552}, "sites": [["Cd", "1a", 0, 0, 0], ["Cd", "1a", 0, 0, 0.2086], ["Zn", "1a", 0, 0, 0.4083], ["Zn", "1a", 0, 0, 0.6026], ["Zn", "1a", 0, 0, 0.7969], ["Zn", "1b", "1/3", "2/3", 0.1024], ["Zn", "1b", "1/3", "2/3", 0.3112], ["Zn", "1b", "1/3", "2/3", 0.5055], ["Zn", "1b", "1/3", "2/3", 0.6997], ["Zn", "1b", "1/3", "2/3", 0.8938], ["Se", "1a", 0, 0, 0.0787], ["Se", "1a", 0, 0, 0.2872], ["Se", "1a", 0, 0, 0.4816], ["Se", "1a", 0, 0, 0.6758], ["Se", "1a", 0, 0, 0.8701], ["Se", "1b", "1/3", "2/3", 0.1753], ["Se", "1b", "1/3", "2/3", 0.3844], ["Se", "1b", "1/3", "2/3", 0.5787], ["Se", "1b", "1/3", "2/3", 0.773], ["Se", "1b", "1/3", "2/3", 0.9667]], "relaxed_in": "r²SCAN", "starting_structure": "a calculated one from the Alexandria database"}, "values": {"electron_mass_mₑ": 0.14, "electron_density_of_states_mass_mₑ": 0.13, "effective_density_of_conduction_states_at_300_K_per_cm3": 1.2e+18, "conduction_bottom_at": "Γ", "distance_to_the_next_conduction_band_eV": 0.43, "hole_mass_mₑ": 1.2, "hole_masses_by_direction_mₑ": {"in the ab plane": 0.79, "along c": "over 50"}, "hole_density_of_states_mass_mₑ": 1.6, "effective_density_of_valence_states_at_300_K_per_cm3": 4.9e+19, "valence_top_at": "Γ", "distance_to_the_next_valence_band_eV": 0.0}, "ground_state": {"method": "r²SCAN", "program": "dft", "energy_above_hull_meV_per_atom": 20, "magnetic_order": "none"}, "notes_on_the_results": {"notes": ["Holes, whose edge lies at Γ: 0.79 mₑ in the ab plane and 580 along c, with a harmonic mean of 1.18. Their density-of-states mass, with all bands and valleys, is 1.57 mₑ. Two bands meet at the edge, to within 5 meV.", "The remaining notes are on the crystal's structure and ground state.", "Another structure of this formula, one from the Materials Project in space group I-4m2, lies 11 meV per atom below the crystal."]}, "run_times": {"this_property": ["r²SCAN single point with band energies, 6 runs (20 atoms, 36 k-points): from 15 s (bands at 19 k-points) to 1.7 min (bands at 320 k-points) on 16 vCPUs (AMD EPYC), summing to 4.7 min.", "r²SCAN single point with band energies (20 atoms, 36 k-points, bands at 1 k-point): 18 s on 4 vCPUs (AMD EPYC).", "BoltzTraP2, band interpolation and Boltzmann transport (20 atoms, 9 bands, 125 irreducible k-points): 6 s on 4 vCPUs (AMD EPYC).", "Together these used 77 vCPU-minutes."]}}